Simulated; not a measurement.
{"formula": "C25H20Cl4O8S4Si", "space_group": "I-4", "property": "relaxed structure and formation energy", "method": {"name": "r²SCAN+rVV10", "program": "dft", "known_error": "On molecular and organic crystals with hydrogen in our tests, none with a Hubbard U, it put 14 formation energies 0.1 eV per atom below their measured enthalpies, and made volumes 5% too small, on average. Its competing phases and elements may have used any of our builds. Put on one zero, their energies agreed within 0.13 meV per atom in nine of ten, but about one magnetic run in fifty ended in another state."}, "notes": ["The hull is built from a list of measured and predicted phases of these elements, in the same method. Most of those were relaxed by a learned potential and then loosely by DFT, which in a few left the potential's cell as it was.", "The formation energy leaves out zero-point energy, which matters with so much hydrogen.", "The cohesive energy is relative to free atoms, and not to free molecules.", "An organic compound can lie far above the hull and still keep, since its bonds change only over high barriers.", "The groups are judged by their atoms' distances, and leave out bonds to metals.", "A label such as H1 counts that element's sites, in the structure's order.", "Our list of phases has no other structure of this formula, so none was compared.", "In a crystal of molecules, the gap in r²SCAN+rVV10 was typically 35 to 45% narrower than by G₀W₀ in our tests."], "structure": {"cell": {"a": 12.914, "c": 8.831}, "sites": [["H", "8g", 0.0702, 0.3598, 0.7212], ["H", "8g", 0.0689, 0.2643, 0.4355], ["H", "8g", 0.1081, 0.8598, 0.4282], ["H", "8g", 0.1798, 0.2642, 0.3161], ["H", "8g", 0.2136, 0.7709, 0.421], ["Si", "2a", 0, 0, 0], ["C", "2c", 0, 0.5, 0.25], ["C", "8g", 0.0016, 0.884, 0.8782], ["C", "8g", 0.0368, 0.2863, 0.7534], ["C", "8g", 0.0444, 0.765, 0.6872], ["C", "8g", 0.0664, 0.8614, 0.7588], ["C", "8g", 0.1285, 0.2159, 0.3851], ["C", "8g", 0.1591, 0.8101, 0.4957], ["O", "8g", 0.0752, 0.1437, 0.2884], ["O", "8g", 0.0982, 0.7294, 0.5655], ["S", "8g", 0.0864, 0.215, 0.8997], ["Cl", "8g", 0.0065, 0.388, 0.1337]], "relaxed_in": "r²SCAN+rVV10", "before_relaxation": {"source": "a measured one from the Crystallography Open Database", "space_group": "I-4", "cell": {"a": 13.185, "c": 8.849}, "sites": [["H", "8g", 0.069, 0.343, 0.74], ["H", "8g", 0.075, 0.249, 0.431], ["H", "8g", 0.108, 0.843, 0.435], ["H", "8g", 0.173, 0.248, 0.316], ["H", "8g", 0.2, 0.775, 0.438], ["Si", "2a", 0, 0, 0], ["C", "2c", 0, 0.5, 0.25], ["C", "8g", 0.0004, 0.8857, 0.8791], ["C", "8g", 0.037, 0.2829, 0.7583], ["C", "8g", 0.0413, 0.7665, 0.6921], ["C", "8g", 0.0628, 0.8617, 0.7614], ["C", "8g", 0.1301, 0.2098, 0.3828], ["C", "8g", 0.1542, 0.8086, 0.4994], ["O", "8g", 0.076, 0.1391, 0.2884], ["O", "8g", 0.095, 0.7294, 0.5702], ["S", "8g", 0.0864, 0.2117, 0.9038], ["Cl", "8g", 0.001, 0.3907, 0.1371]]}}, "values": {"formation_energy_eV_per_atom": -0.189, "energy_above_hull_meV_per_atom": 398, "cohesive_energy_eV_per_atom": 4.78, "band_gap_eV": 3.02, "gap_is_direct": false, "least_direct_gap_eV": 3.07, "density_g_per_cm3": 1.68, "volume_Å3_per_atom": 11.88, "magnetic_order": "none", "covalent_groups_of_non_metals_per_formula_unit": {"C24H20O8S4Si": 1, "CCl4": 1}, "dimensions_of_bonding": 0, "is_polar": false, "nearest_neighbours_Å": {"H–C": 1.08, "C–O": 1.36, "C–C": 1.37, "C–S": 1.71, "C–Cl": 1.78, "Si–C": 1.84}, "neighbours": {"H1, H2, H3, H4 and H5": "1 C at 1.08 to 1.10 Å", "Si": "4 C at 1.84 Å [SiC₄ tetrahedron]", "C1": "4 Cl at 1.78 Å", "C2": "1 C at 1.38 Å, 1 S at 1.72 Å and 1 Si at 1.84 Å", "C3": "1 H at 1.08 Å, 1 C at 1.37 Å and 1 S at 1.71 Å (C–C–S 110°)", "C4 and C5": "1 O at 1.36 Å and 2 C at 1.37 to 1.43 Å", "C6 and C7": "2 H at 1.09 to 1.10 Å (109° apart), 1 O at 1.44 Å and 1 C at 1.51 Å (O–C–C 110 to 111°)", "O1 and O2": "2 C at 1.36 to 1.44 Å (112° apart)", "S": "2 C at 1.71 and 1.72 Å (94° apart)", "Cl": "1 C at 1.78 Å"}, "lowest_mixture_of_other_formulas": [{"formula": "C", "share_of_atoms": 0.387}, {"formula": "(H3O)Cl", "space_group": "R3m", "share_of_atoms": 0.242, "formation_energy_eV_per_atom": -0.969, "structure_is_from": "the Materials Project"}, {"formula": "(H3O)Cl·2H2O", "space_group": "Cc", "share_of_atoms": 0.177, "formation_energy_eV_per_atom": -1.036, "structure_is_from": "the Materials Project"}, {"formula": "CH4", "space_group": "I-43m", "share_of_atoms": 0.081, "formation_energy_eV_per_atom": -0.258, "structure_is_from": "the Materials Project"}, {"formula": "S", "share_of_atoms": 0.065}, {"formula": "SiO2", "space_group": "P3_221", "share_of_atoms": 0.048, "formation_energy_eV_per_atom": -3.055, "structure_is_from": "the Materials Project"}], "energy_above_that_mixture_meV_per_atom": 398}, "measured": ["Measured at 193 K: a = 13.185 Å and c = 8.849 Å (Han and Choi, Acta Crystallographica C, 2000; COD 2011238). The relaxed volume is 4.3% smaller. In the measured cell, the relaxed fractional coordinates put every atom but H within 0.09 Å of its measured place, and every H within 0.28 Å. A measured place of H is often rough, above all where it was found with X-rays, which hardly see H and put it too near the atom that it is bonded to."], "notes_on_the_results": {"notes": ["DFT reaches this structure both by itself and after a learned potential has taken the relaxation's first steps. No distortion of lower symmetry was looked for, except any that an order of spins or orbitals brings, so the crystal may be unstable against one.", "The strongest bonds, judged by their lengths, form separate H₂₀SiC₂₄O₈S₄ and CCl₄ groups, and the shortest contact between those is H–H at 2.42 Å. That joins two of one kind of part, and not parts of different kinds. Between atoms other than H it is O–S at 3.05 Å.", "The formation energy is relative to H₂ molecules, diamond Si, graphite, O₂ molecules, orthorhombic S₈ and Cl₂ molecules.", "No moments survive from a start with parallel spins.", "The band gap is indirect, from Γ to the zone-boundary point k = (1, 0, 0). The least direct gap lies at a point near k = (0.47, 0.15, 0). Here k is in the reciprocal axes of the conventional cell."]}, "run_times": {"relaxation_and_ground_state": ["The learned potential PET-MAD, first guess at the structure, which DFT may not use (62 atoms): 28 s on 4 vCPUs (AMD EPYC).", "r²SCAN+rVV10 single point, 2 runs (62 atoms, 3×3×3 k-mesh, spin-polarised): 15 to 23 s each on 16 vCPUs (AMD EPYC).", "r²SCAN+rVV10 relaxation, 3 runs (62 atoms): from 25 s (48 k-points, 2 steps) to 45 s (3×3×3 k-mesh, 12 steps) on 16 vCPUs, summing to 1.7 min.", "r²SCAN+rVV10 single point with band energies, 2 runs (62 atoms, 3×3×3 k-mesh): 28 s (bands at 16 k-points) and 38 s (bands at 27 k-points) on 16 vCPUs (Intel Xeon).", "Together these used 56 vCPU-minutes."]}}